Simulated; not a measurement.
{"formula": "CeIr2", "space_group": "Fd-3m", "property": "relaxed structure and ground state", "method": {"name": "PBE", "program": "dft", "in_general": "The crystal is relaxed with density functional theory in a plane-wave PAW code, using PBE, a GGA functional, with spin. DFT starts from a learned potential's guess (PET-MAD or PET-OMat) where that lies near the starting structure, and from the starting structure too where the guess goes far. A few collinear magnetic orders are tried wherever a moment survives, and the relaxation keeps the starting symmetry unless such an order lowers it. All this is at 0 K, for perfectly ordered crystals, without zero-point energy, spin–orbit coupling, a Hubbard U or long-range dispersion forces."}, "notes": ["Ce's 4f electrons are in the valence. Functionals often place such levels poorly, and we haven't tested PBE on them."], "values": {"volume_Å3_per_atom": 18.46, "density_g_per_cm3": 15.73, "formation_energy_eV_per_atom": -0.767, "band_gap_eV": 0.0, "magnetic_order": "none"}, "structure": {"origin_choice": 2, "cell": {"a": 7.623}, "sites": [["Ce", "8a", 0.125, 0.125, 0.125], ["Ir", "16d", 0.5, 0.5, 0.5]], "relaxed_in": "PBE", "starting_structure": "a calculated one from the Materials Project", "before_relaxation": {"space_group": "Fd-3m", "origin_choice": 2, "cell": {"a": 7.595}, "sites": [["Ce", "8a", 0.125, 0.125, 0.125], ["Ir", "16d", 0.5, 0.5, 0.5]]}}, "notes_on_the_results": {"notes": ["Relaxed CeIr₂: space group Fd-3m, 6 atoms in the primitive cell, 18.46 Å³ per atom, 15.73 g/cm³", "Neighbours: Ce has 12 Ir at 3.16 Å and 4 Ce at 3.30 Å. Ir has 6 Ir at 2.70 Å and 6 Ce at 3.16 Å [icosahedron].", "Formation energy: −0.767 eV per atom, from fcc Ce (space group Fm-3m) and fcc Ir (space group Fm-3m).", "Magnetism: no moments. No lower state came from starting with parallel or opposed spins.", "Band gap (PBE): none, so it is a metal. The density of states at the Fermi level, averaged over about 0.1 eV, is 1.82 per eV per atom."]}, "run_times": {"this_calculation": ["PBE single point, 16 runs: from 2 s (6 atoms, 7×7×7 k-mesh, light settings) to 8.2 min (12 atoms, 256 k-points, spin-polarised, light settings) on 4 vCPUs, summing to 21 min.", "PBE relaxation (6 atoms, 7×7×7 k-mesh, 5 steps): 45 s on 4 vCPUs (Intel Xeon).", "PBE single point with band energies (6 atoms, 432 k-points, bands at 72 k-points): 4 s on 4 vCPUs (AMD EPYC).", "Together these used 86 vCPU-minutes."]}}